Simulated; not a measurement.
{"property": "capture of carriers at a defect's level", "host": "wurtzite GaN", "formula": "GaN", "space_group": "P6_3mc", "defect": "F on a site of N next to In on a site of Ga", "symbol": "F_N–In_Ga", "level": "(+1/0)", "series": ["Capture at the levels of F_N–In_Ga in wurtzite GaN", "Capture at the (+1/0) level of F_N in wurtzite GaN, alone and with a neighbouring defect", "Capture at the (+1/0) level of In_Ga in wurtzite GaN, alone and with a neighbouring defect"], "method": "Every value is calculated by DFT, and not measured, in our plane-wave PAW DFT code. Each is under its method's name: the screened hybrid HSE06; DD-r²SCAN, which is r²SCAN with a share of 1/ε∞ = 0.184 of unscreened exact exchange; the middle-range hybrid HISS; or plain r²SCAN, whose gap is too narrow. The cell has 156 sites, on r²SCAN's lattice, with one mean-value k-point and smooth cutoffs centred on 510 eV (HSE06 and HISS) and 570 eV (DD-r²SCAN and r²SCAN). Each charge's start came from a search of many sites, shapes and spins in r²SCAN and HSE06, on an earlier build. HSE06 relaxed those starts. To find two states that a downhill path joins, one charge's structure is then given the other charge and relaxed. Each method relaxed both states at those spins, and followed each along the line through the minima, with closed shells kept unpolarised. Lower electronic states were searched for at both minima's structures, and not at the other points. The points take a looser SCF tolerance than the default, which moved a test's energy by under 0.2 meV. Where the carrier leaves its orbital on the defect, the difference of the two curves is extended as a straight line. Levels have Kumagai and Oba's correction (Phys. Rev. B 89, 195205), and count from that method's own band edges. The ions beyond the cell are added, as a second vibration that a point charge displaces, to the relaxation energies, Huang–Rhys factors, light, barriers and cross-sections. Cross-sections follow Alkauskas, Yan and Van de Walle (Phys. Rev. B 90, 075202), on each method's anharmonic curves. All take HSE06's electron–phonon coupling with the bands within 26 meV of the edge, uncorrected for the cell's charge, and a point charge's Sommerfeld factor at HSE06's harmonic mean mass. That analysis is by our own code. There is no spin–orbit coupling, dispersion term, vibrational entropy or narrowing of the gap by vibrations.", "lab_check": {"result": "This kind missed most of the marks that were set before it was compared with measurements. Only its levels passed. The figures are HSE06's, mostly for Si, Ge and GaN, and no gate oxide or silicon nitride was checked.", "levels": "Passed in HSE06 and DD-r²SCAN, and missed in the other two. 55 of 57 were found, and missed by 0.13 eV on average (10% of the gap), and by up to 0.67. DD-r²SCAN's missed by 0.13, HISS's by 0.18 and r²SCAN's by 0.28. Differences within a host missed by 0.14 eV, which is 90% of their mean size, though those over 0.2 eV had the right sign in 93% of pairs. The only three in oxides (Ga₂O₃ and ZnO) were all about 0.4 eV too shallow (34 to 71% of their depth). HSE06's gaps of GaN and AlN are 8% too narrow, and the other hybrids' 5 to 16% too wide. Oxides' gaps may be further off.", "relaxation_energies": "Missed. 20 were too large by 0.17 eV on average (53% of the measured mean), as an offset and not a factor, and the other hybrids' were larger still. In GaN about 0.07 eV of that comes from how the measured ones are defined. Changes within a host were good to 28%, and those over 0.1 eV had the right sign in 96% of pairs. Ten phonon energies were 37% too low, largely as they leave out the ions beyond the cell.", "light": "Missed. All 16 energies were too low, by 0.45 eV on average (17%; DD-r²SCAN's missed by 12% and HISS's by 11%) and by up to 1.3 in ZnO, though changes over 0.2 eV within a host all had the right sign. Ten widths in GaN were within 11% on average, but their order was unreliable.", "cross_sections": "Missed badly. 30 of 44 got a value. The 16 that release under three times their relaxation energy were off by a median factor of 10, and by up to 10⁵. The other 14 were off by a median factor of about 6,000, and by up to 10¹⁰ or more, nearly all too low, as were all 7 at attractive centres.", "barriers": "Missed. The cross-sections' own had a value for only 11, which missed by 0.02 eV on average, or as much as their size. Of the 16 classical barriers on the curves, 8 were under 0.1 eV, and the rest were 0.12 to 2.3 eV. So a high barrier or a small cross-section here doesn't show that the real capture is slow."}, "known_error": "A random sample, of 69 levels of 25 defects, was repeated in HSE06 in a cell about twice as large, at one k-point. In gaps over 2 eV the levels moved by 0.3% of the gap on average, the relaxation energies by 1.5% of their mean and the barriers by 5% of theirs. In narrower gaps those were 1.3%, 7% and 27%, the last mostly in a few cases. Cross-sections typically moved under twofold, but at worst by over 10⁵ (in Ge). By the later, fuller set of those repeats, about one in nine distances between the minima, and one in seven Huang–Rhys factors, moved by 10% or more. Searching 26 crossings in all coordinates changed their barriers by about 20% of their mean, and lowered 5 by over 0.1 eV. In a small cell, VASP's HSE06 repeated 172 sums of the two relaxation energies to 0.3% of their mean in the wider gaps, and to 0.5% in the narrower. In one more it ended in another electronic state, and was 55% higher. A barrier that rests on an extended curve is rough. Searching 61 defects again, with three times the random moves, found a lower state at 7 of their 183 stable charges (4%).", "definitions": "Q is the mass-weighted distance along the straight line from the higher charge's minimum (x = 0) to the lower's (x = 1). A charge's relaxation energy is its energy at the other's structure above its own minimum. Its phonon energy is from the cell's curvature along Q about that minimum, and its Huang–Rhys factor counts the phonons in its relaxation. A barrier on the curves is the least classical energy at which the two states meet, with the carrier at its band's edge. Tunnelling or a crossing off the line can make a real activation energy far lower, and a repulsive centre's field adds to it. Marcus's is (released − λ)²/4λ, for the mean relaxation energy λ, where the two are within twofold. A capture is inverted if it releases more than the final charge's relaxation energy. Light's energies are vertical ones, between the level and that band's edge. They're given where they lie in the gap and both charges keep the carrier on the defect, and don't show that it glows. A width is at half height, for a Gaussian. It takes one vibration along the line for all those in the cell, and so is narrower than they would give wherever soft and stiff ones both take part. A cross-section is for direct capture by many phonons alone, into one final structure, and is the coefficient over √(3kT/m), with the density-of-states mass. It leaves out capture through excited or hydrogen-like states, other vibrations, Auger capture and light, so a real one can be far larger. The carrier is taken to be in its band, though many oxides trap holes by themselves. A host's atom between the sites, with an empty site beside it, has sometimes just swung aside by about 1 Å, with its bonds whole. A small v is a vacancy.", "notes_with_values_in_HSE06_unless_they_name_another_method": ["Some of these results are doubtful; see the notes after them."], "band_gap_eV": {"HSE06": 3.21, "DD-r²SCAN": 3.69, "HISS": 4.06, "r²SCAN": 2.36}, "level_above_valence_band_eV": {"HSE06": 2.2, "DD-r²SCAN": 2.43, "HISS": 2.64, "r²SCAN": 1.62}, "distance_between_the_minima_u½Å": {"HSE06": 4.36, "DD-r²SCAN": 4.53, "HISS": 4.78, "r²SCAN": 4.28}, "longest_move_of_an_atom_Å": {"HSE06": 0.47, "DD-r²SCAN": 0.47, "HISS": 0.49, "r²SCAN": 0.47}, "part_of_each_relaxation_energy_from_ions_beyond_the_cell_eV": 0.14, "states": [{"charge": 1, "net_spin_μB": 1, "structure_in_HSE06": "One F lies 0.66 Å from a 4-fold site of N, with 3 Ga at 2.06 to 2.09 Å and 1 In at 2.56 Å. One In lies on a 4-fold site of Ga, with 3 N at 2.12 Å and 1 F at 2.56 Å. Those two atoms are 2.56 Å apart.", "relaxation_energy_eV": {"HSE06": 1.04, "DD-r²SCAN": 1.05, "HISS": 1.14, "r²SCAN": 0.96}, "phonon_energy_meV": {"HSE06": 18, "DD-r²SCAN": 18, "HISS": 18, "r²SCAN": 18}, "Huang_Rhys_factor": {"HSE06": 50.0, "DD-r²SCAN": 53.0, "HISS": 58.0, "r²SCAN": 48.0}}, {"charge": 0, "net_spin_μB": 0, "structure_in_HSE06": "One F lies between the sites, with 3 Ga at 1.93 to 2.29 Å and 1 N at 2.51 Å. One In lies on a 4-fold site of Ga, with 3 N at 2.16 to 2.19 Å and 1 F at 2.75 Å. A 4-fold site of N is empty, 1.07 Å from the F and 1.70 Å from the In. Those two atoms are 2.75 Å apart.", "relaxation_energy_eV": {"HSE06": 0.92, "DD-r²SCAN": 0.96, "HISS": 1.06, "r²SCAN": 0.84}, "phonon_energy_meV": {"HSE06": 24, "DD-r²SCAN": 24, "HISS": 25, "r²SCAN": 23}, "Huang_Rhys_factor": {"HSE06": 34.0, "DD-r²SCAN": 36.0, "HISS": 39.0, "r²SCAN": 32.0}}], "electron_capture": {"reaction": "F_N–In_Ga(+1) + e⁻ → F_N–In_Ga(0)", "centre": "attractive", "energy_released_eV": {"HSE06": 1.02, "DD-r²SCAN": 1.26, "HISS": 1.41, "r²SCAN": 0.74}, "barrier_rests_on_an_extended_curve_in": "HSE06", "barrier_on_the_curves_eV": {"HSE06": 0.0, "DD-r²SCAN": 0.05, "HISS": 0.07, "r²SCAN": 0.0}, "Marcus's_barrier_eV": {"HSE06": 0.0, "DD-r²SCAN": 0.02, "HISS": 0.02, "r²SCAN": 0.01}, "emitted_light_eV": {"HSE06": 0.1, "DD-r²SCAN": 0.29, "HISS": 0.35}, "absorbed_light_that_frees_the_carrier_eV": {"HSE06": 2.06, "DD-r²SCAN": 2.31, "HISS": 2.56, "r²SCAN": 1.7}, "doubts_on_the_cross_section": "A value over 2.1e-13 cm² passes what s-wave scattering allows at 300 K, so it only shows that the capture is very fast.", "direct_multiphonon_cross_section_at_300_K_cm²": {"HSE06": 2.6e-12, "DD-r²SCAN": 1e-12, "HISS": 7.1e-13, "r²SCAN": 2.4e-12}, "its_range_among_the_hybrids_in_decades": 0.6, "in_HSE06": {"coupling_eV_per_u½Å": 0.12, "coupling_taken_at": "F_N–In_Ga(0)", "Sommerfeld_factor_at_300_K": 7.4, "coefficient_at_300_K_cm³_per_s": 6.8e-05, "cross_section_cm²": {"150 K": 5.5e-12, "450 K": 1.6e-12}, "its_activation_energy_near_300_K_eV": -0.03}}, "hole_capture": {"reaction": "F_N–In_Ga(0) + h⁺ → F_N–In_Ga(+1)", "centre": "neutral", "energy_released_eV": {"HSE06": 2.2, "DD-r²SCAN": 2.43, "HISS": 2.64, "r²SCAN": 1.62}, "Marcus's_barrier_eV": {"HSE06": 0.38, "DD-r²SCAN": 0.51, "HISS": 0.54, "r²SCAN": 0.15}, "emitted_light_eV": {"HSE06": 1.15, "DD-r²SCAN": 1.38, "HISS": 1.5, "r²SCAN": 0.67}, "its_width_at_0_K_eV": {"HSE06": 0.42, "DD-r²SCAN": 0.42, "HISS": 0.43, "r²SCAN": 0.4}, "absorbed_light_that_frees_the_carrier_eV": {"HSE06": 3.11, "DD-r²SCAN": 3.4, "HISS": 3.71}, "direct_multiphonon_cross_section_at_300_K_cm²": {"HSE06": 4.7e-20, "DD-r²SCAN": 7.6e-22, "HISS": 1.8e-22, "r²SCAN": 2.5e-17}, "its_range_among_the_hybrids_in_decades": 2.4, "in_HSE06": {"coupling_eV_per_u½Å": 0.0048, "coupling_taken_at": "F_N–In_Ga(+1)", "Sommerfeld_factor_at_300_K": 1.0, "coefficient_at_300_K_cm³_per_s": 4.7e-13, "cross_section_cm²": {"150 K": 6.8e-21, "450 K": 2.5e-19}, "its_activation_energy_near_300_K_eV": 0.1}}, "agreement_between_methods": {"the_level_lies": {"in the gap's upper half": "HSE06, DD-r²SCAN, HISS and r²SCAN"}, "the_lower_barrier_on_the_curves_is": {"the electron's": "HSE06, DD-r²SCAN, HISS and r²SCAN"}, "the_electron's_capture_is": {"inverted": "HSE06, DD-r²SCAN and HISS", "not inverted": "r²SCAN"}, "the_hole's_capture_is": {"inverted": "HSE06, DD-r²SCAN, HISS and r²SCAN"}, "range_of_λ_among_the_hybrids_as_percent_of_its_mean": 12}, "atoms_in_HSE06": {"orbital_that_takes_the_carrier": "By Löwdin's projections at x = 0.5 and one k-point, which can make like atoms differ, it has 32% on In1 (mostly p), 12% on Ga3 (mostly p), 7% on N3 (mostly p), 6% on F1 (mostly p) and 5% on N1 (mostly p), and 5% on the half of the atoms that is furthest from the defect.", "bonds_and_near_distances_that_change_most_Å_from_+1_to_0": ["Ga3–F1 2.094 → 2.285", "Ga1–F1 2.059 → 1.927", "Ga2–F1 2.084 → 1.987", "Ga3–N4 1.900 → 1.996", "N2–In1 2.119 → 2.191", "Ga3–N5 1.898 → 1.952"], "columns": "atom | place at x = 0, in Å from the defect's middle | move to x = 1, in Å | moments at x = 0 and 1, in μB | Bader charges likewise", "nearest_atoms": ["F1 | 0.00 1.19 -0.47 | -0.26 0.26 -0.30 | 0.09 0.00 | -0.88 -0.87", "In1 | 0.00 -1.19 0.47 | 0.10 0.21 -0.01 | 0.32 0.00 | 1.23 0.96", "Ga1 | 0.00 0.62 -2.45 | -0.03 0.01 -0.05 | 0.03 0.00 | 1.71 1.73", "Ga2 | -1.78 1.64 0.53 | 0.02 0.01 -0.01 | 0.05 0.00 | 1.67 1.68", "Ga3 | 1.78 1.63 0.53 | -0.16 -0.23 0.00 | 0.05 0.00 | 1.67 1.41", "N1 | 1.71 -2.23 -0.23 | 0.01 -0.01 0.01 | 0.06 0.00 | -1.66 -1.67", "N2 | -1.71 -2.23 -0.23 | 0.08 0.08 0.03 | 0.05 0.00 | -1.66 -1.66", "N3 | 0.00 -1.26 2.59 | 0.00 0.00 0.01 | 0.07 0.00 | -1.66 -1.68", "N4 | 1.62 3.39 -0.17 | -0.02 -0.10 0.04 | 0.00 0.00 | -1.67 -1.66", "N5 | 3.20 0.60 -0.19 | 0.04 -0.02 0.00 | 0.02 0.00 | -1.68 -1.68", "N6 | 1.59 1.52 2.43 | 0.02 0.00 0.06 | 0.02 0.00 | -1.68 -1.68"]}, "curves_in_HSE06": {"columns": "x | Q in u½Å | the cell's energy in eV above its own minimum, of F_N–In_Ga(+1) | of F_N–In_Ga(0). Brackets mark a point that the curve leaves out, as one charge's electrons are changing their state there or before it, and a dash one that wasn't obtained.", "points": ["-1.81 | -7.90 | 2.617 | (3.937)", "-1.36 | -5.92 | 1.421 | (2.742)", "-0.90 | -3.91 | 0.604 | (1.886)", "-0.42 | -1.83 | 0.131 | (1.252)", "0.00 | 0.00 | 0.000 | 0.773", "0.25 | 1.09 | 0.049 | 0.498", "0.50 | 2.18 | 0.205 | 0.252", "0.75 | 3.27 | 0.482 | 0.071", "1.00 | 4.36 | 0.899 | 0.000", "1.36 | 5.94 | 1.791 | 0.191", "1.63 | 7.10 | 2.685 | 0.634", "1.90 | 8.28 | (3.781) | 1.437", "2.16 | 9.41 | – | 2.648"]}, "host_crystal": {"primitive_cell_Å": ["3.1839 0.0000 0.0000", "-1.5920 2.7574 0.0000", "0.0000 0.0000 5.1846"], "supercell_matrix": [[3, -1, 1], [-2, -3, 2], [1, -2, -2]], "nearest_image_Å": 12.6, "means_over_directions_in_r²SCAN": {"optical_permittivity": 5.43, "static_permittivity": 9.95, "mean_longitudinal_optical_phonon_meV": 91}, "masses_of_one_band_and_valley_in_HSE06": {"electron": {"density_of_states": 0.2, "harmonic_mean": 0.2}, "hole": {"density_of_states": 1.4, "harmonic_mean": 0.51}}}, "notes_on_the_results": {"notes_with_values_in_HSE06_unless_they_name_another_method": ["F_N–In_Ga(+1) is never the lowest charge (a negative U), by at least 0.17 eV: +2 and 0 are equal at 2.36 eV from the valence band's edge.", "In F_N–In_Ga(0), F has left its site."]}, "run_times": ["HSE06 relaxation and search for lower electronic states in our DFT code, 3 runs (156 atoms): 20 to 29 s each on one H100.", "HSE06 in our DFT code: both charges' relaxations, the points of both curves, and the searches for lower electronic states (156 atoms): 167 s on one H100.", "HSE06 relaxation of the perfect supercell, and band edges in the primitive cell, in our DFT code (156 atoms): 16 s on one H200.", "HSE06 electron–phonon couplings with the band edges in our DFT code (156 atoms): 134 s on one H100.", "DD-r²SCAN in our DFT code: both charges' relaxations, the points of both curves, and the searches for lower electronic states (156 atoms): 246 s on one H100.", "DD-r²SCAN relaxation of the perfect supercell, and band edges in the primitive cell, in our DFT code (156 atoms): 23 s on one H200.", "HISS in our DFT code: both charges' relaxations, the points of both curves, and the searches for lower electronic states (156 atoms): 243 s on one H100.", "HISS relaxation of the perfect supercell, and band edges in the primitive cell, in our DFT code (156 atoms): 27 s on one H200.", "r²SCAN in our DFT code: both charges' relaxations, the points of both curves, and the searches for lower electronic states (156 atoms): 753 s on 32 vCPUs (AMD EPYC 9755).", "r²SCAN relaxation of the perfect supercell, and band edges in the primitive cell, in our DFT code (156 atoms): 24 s on 32 vCPUs (AMD EPYC)."]}